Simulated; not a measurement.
{"formula": "K2AsOF5", "space_group": "I4mm", "property": "refractive index and optical absorption", "method": {"name": "r²SCAN by independent particles, moved to HSE06's gap, without excitons, local fields, phonons or spin–orbit coupling", "program": "dft", "known_error": "In our tests on 54 crystals with direct gaps over 1.2 eV, it missed the refractive index measured below the gap by 3% on average, while Abbe numbers were about a quarter too high, and absorption near the edge was often only half the measured."}, "notes": ["The remaining notes are on the crystal's structure and ground state.", "The gap of a halide in r²SCAN is typically 25 to 35% too narrow, by our tests."], "values": {"refractive_index_at_long_wavelengths": 1.45, "electronic_permittivity": 2.11, "refractive_index_at_589_nm": 1.46, "refractive_index_at_589_nm_by_polarisation": {"across c": 1.45, "along c": 1.48}, "birefringence_at_long_wavelengths": 0.029, "birefringence_at_589_nm": 0.03, "abbe_number": 80, "onset_of_direct_absorption_at_1_per_μm_eV": 5.66, "onset_above_band_gap_eV": 0.08, "onset_of_direct_absorption_at_10_per_μm_eV": 8.27, "direct_absorption_at_589_nm_per_μm": 0, "efficiency_of_an_ideal_solar_cell_0.5_μm_thick_by_direct_absorption_percent": 0.0}, "structure": {"cell": {"a": 5.636, "c": 8.705}, "sites": [["K", "4b", 0, 0.5, 0], ["As", "2a", 0, 0, 0.2401], ["O", "2a", 0, 0, 0.0497], ["F", "2a", 0, 0, 0.4502], ["F", "8c", 0.224, 0.224, 0.2645]], "relaxed_in": "r²SCAN", "starting_structure": "a calculated one from the Alexandria database"}, "ground_state": {"method": "r²SCAN", "program": "dft", "energy_above_hull_meV_per_atom": 4, "magnetic_order": "none"}, "notes_on_the_results": {"notes": ["Every transition is moved up by 1.29 eV, which makes the least direct gap 5.58 eV, as in HSE06. That is also its band gap.", "The transition across r²SCAN's least direct gap, at Γ, is weak: its Kane energy 2|p|²/m is 0.47 eV, as a mean over polarisations (0.71 across c and 0.00 along c). That is summed over the 2 transitions within about 0.03 eV of the lowest. The first transition at that point whose mean Kane energy is 1 eV or more lies 1.87 eV higher.", "Some polarisation reaches 1 per μm at 5.62 eV, and at 6.47 eV all of them do, a spread of 0.85 eV. By axis, it is first reached at 5.62 eV across c and 6.47 eV along c.", "Up to 13 eV, the mean ε₂, smoothed by 0.1 eV, has 5 peaks, of which the lowest in energy and the most prominent are 0.27 at 6.7 eV, 1.0 at 8.6 eV, 2.0 at 12.0 eV and 2.8 at 12.9 eV.", "The onsets share the error of HSE06's gap. In our tests on crystals other than halides to which it gave 4 to 6 eV, HSE06 missed 14 measured band gaps by 0.4 eV on average, nearly always too narrow, and 28 edges of absorption by as much, either way."]}, "run_times": {"this_property": ["HSE06 single point with band energies (9 atoms, 75 k-points, bands at 4 k-points): 13 s on 16 vCPUs (Intel Xeon).", "r²SCAN single point with independent-particle optics (9 atoms, 5×5×5 k-mesh, 67 bands, k·p interpolation between the k-points): 17 s on 4 vCPUs (Intel Xeon).", "r²SCAN single point with independent-particle optics (9 atoms, 5×5×5 k-mesh, 1 k-point for the optics, 17 empty bands): 13 s on 4 vCPUs (Intel Xeon).", "Together these used 5.5 vCPU-minutes."]}}